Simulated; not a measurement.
{"formula": "TiCuP", "space_group": "Pnma", "property": "electric field gradients and quadrupole couplings", "method": {"name": "r²SCAN", "program": "dft", "known_error": "In our tests on 74 crystals, 83 quadrupole couplings of various elements lay typically 10% from the measured ones, and within 25% four times in five, though small ones can be far off."}, "notes": ["The gradients are for atoms at rest. Vzz is the tensor's principal value of largest size. A coupling is the size of eQVzz/h, for the isotope's tabulated quadrupole moment Q (Stone, IAEA, INDC(NDS)-0833, 2021)."], "caution": "Some of these results are doubtful; see the notes after them.", "structure": {"cell": {"a": 6.088, "b": 3.526, "c": 7.29}, "sites": [["Ti", "4c", 0.0301, 0.25, 0.163], ["Cu", "4c", 0.1393, 0.25, 0.5626], ["P", "4c", 0.2642, 0.25, 0.8655]], "relaxed_in": "r²SCAN", "starting_structure": "a calculated one from the Alexandria database"}, "values": {"sites": {"Ti": {"Vzz_1e21_V_per_m2": -0.94, "asymmetry": 0.15, "isotope": "49Ti", "quadrupole_coupling_size_MHz": 5.63, "highest_NQR_line_MHz": 1.2}, "Cu": {"Vzz_1e21_V_per_m2": 0.74, "asymmetry": 0.67, "Vzz_axis": "at 28° to its shortest bond (to P)", "isotope": "63Cu", "quadrupole_coupling_size_MHz": 3.95, "highest_NQR_line_MHz": 2.12}, "P": {"Vzz_1e21_V_per_m2": 4.24, "asymmetry": 0.04}}}, "ground_state": {"method": "r²SCAN", "program": "dft", "energy_above_hull_meV_per_atom": 82, "magnetic_order": "none"}, "notes_on_the_results": {"notes": ["By Löwdin's projections, Cu's d orbitals hold 9.68 electrons, and dxy + dx²−y² − (dxz + dyz)/2 − dz² is +0.02, with z along the axis of Vzz. These counts move charge from anions to cations, so they compare only between sites with like neighbours, and to about 0.03 electron. A positive imbalance makes Vzz more positive, but uneven p orbitals, which aren't counted, often outweigh it.", "At Ti and P, a coarser mesh of k-points may change the gradient by up to a quarter, or by 0.04 × 10²¹ V/m² where it is small."]}, "run_times": {"this_property": ["r²SCAN single point with electric field gradients (12 atoms, 1,232 k-points): 15 s on 16 vCPUs (AMD EPYC).", "r²SCAN single point with electric field gradients (12 atoms, 540 k-points): 62 s on 4 vCPUs (Intel Xeon).", "r²SCAN single point (12 atoms, 540 k-points): 52 s on 4 vCPUs (Intel Xeon).", "Together these used 12 vCPU-minutes."]}}